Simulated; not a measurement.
{"series": "Defects on N's site in cubic BN, at a charge of −1, as scatterers of heat", "what_changes": "the guest", "about": "These values are gathered from the members' own records, and the series may have further members that aren't given here. A pair of members is compared in the methods that have both. The methods disagree on it if two put it in opposite orders, each by more than any stated margin, and it's otherwise too close to tell if one is within that margin. Signs are counted likewise. A percentage is null where the mean size is within the margin. Agreement between methods doesn't show that they're right.", "quantities": [{"quantity": "the thermal resistivity that 1e20 defects per cm³ add at 300 K, in m K/kW", "methods_and_checks": ["Each value is from VASP's force constants in that method, our T-matrix for one defect, and phono3py's Boltzmann equation, with our own sum over the three lowest branches. HSE06 and PBEsol take part of their force constants from r²SCAN, so the three aren't independent. Scattering by free carriers is left out, and for dopants that give them the measured added resistivity is typically four times r²SCAN's. For other impurities r²SCAN's is typically off by a factor of 1.6, either way. Both missed our pass mark of 1.5. Defects nearly always lower the conductivity, so the tally of signs says little here."], "members": [{"member": "C", "r²SCAN": 0.0263, "HSE06": 0.0221, "PBEsol": 0.024}, {"member": "Si", "r²SCAN": 0.93, "HSE06": 0.885, "PBEsol": 0.961}], "agreement": {"all methods": {"on_each_member's_sign": {"agree": 2, "disagree": 0}, "on_each_pair's_order": {"agree": 1, "disagree": 0}}, "HSE06 against r²SCAN": {"on_each_member's_sign": {"agree": 2, "disagree": 0}, "on_each_pair's_order": {"agree": 1, "disagree": 0}, "mean_difference": -0.0246, "mean_absolute_difference_as_percent_of_the_mean_size": 5.1, "mean_absolute_difference_in_changes_between_members_as_percent_of_their_mean_size": 4.5}, "PBEsol against r²SCAN": {"on_each_member's_sign": {"agree": 2, "disagree": 0}, "on_each_pair's_order": {"agree": 1, "disagree": 0}, "mean_difference": 0.0143, "mean_absolute_difference_as_percent_of_the_mean_size": 3.5, "mean_absolute_difference_in_changes_between_members_as_percent_of_their_mean_size": 3.7}}}, {"quantity": "the fall in the conductivity, as a mean over directions, at 300 K with 1e20 defects per cm³, in per cent", "methods_and_checks": ["Each value is from VASP's force constants in that method, our T-matrix for one defect, and phono3py's Boltzmann equation, with our own sum over the three lowest branches. HSE06 and PBEsol take part of their force constants from r²SCAN, so the three aren't independent. Scattering by free carriers is left out, and for dopants that give them the measured added resistivity is typically four times r²SCAN's. For other impurities r²SCAN's is typically off by a factor of 1.6, either way. Both missed our pass mark of 1.5. Defects nearly always lower the conductivity, so the tally of signs says little here."], "members": [{"member": "C", "r²SCAN": 2.0, "HSE06": 1.9, "PBEsol": 2.0}, {"member": "Si", "r²SCAN": 42.3, "HSE06": 43.7, "PBEsol": 44.8}], "agreement": {"margin": 1.0, "all methods": {"on_each_member's_sign": {"agree": 2, "disagree": 0}, "on_each_pair's_order": {"agree": 1, "disagree": 0}}, "HSE06 against r²SCAN": {"on_each_member's_sign": {"agree": 2, "disagree": 0}, "on_each_pair's_order": {"agree": 1, "disagree": 0}, "mean_difference": 0.65, "mean_absolute_difference_as_percent_of_the_mean_size": 3.4, "mean_absolute_difference_in_changes_between_members_as_percent_of_their_mean_size": 3.7}, "PBEsol against r²SCAN": {"on_each_member's_sign": {"agree": 2, "disagree": 0}, "on_each_pair's_order": {"agree": 1, "disagree": 0}, "mean_difference": 1.25, "mean_absolute_difference_as_percent_of_the_mean_size": 5.6, "mean_absolute_difference_in_changes_between_members_as_percent_of_their_mean_size": 6.2}}}, {"quantity": "the guest's mean stiffness against being moved alone, as a change in per cent from that of the atom that it replaces", "methods_and_checks": ["Each value is from VASP's force constants in that method, our T-matrix for one defect, and phono3py's Boltzmann equation, with our own sum over the three lowest branches. HSE06 and PBEsol take part of their force constants from r²SCAN, so the three aren't independent. Scattering by free carriers is left out, and for dopants that give them the measured added resistivity is typically four times r²SCAN's. For other impurities r²SCAN's is typically off by a factor of 1.6, either way. Both missed our pass mark of 1.5."], "members": [{"member": "C", "r²SCAN": 19.0, "HSE06": 16.0, "PBEsol": 17.0}, {"member": "Si", "r²SCAN": 27.0, "HSE06": 22.0, "PBEsol": 22.0}], "agreement": {"margin": 2.0, "all methods": {"on_each_member's_sign": {"agree": 2, "disagree": 0}, "on_each_pair's_order": {"agree": 1, "disagree": 0}}, "HSE06 against r²SCAN": {"on_each_member's_sign": {"agree": 2, "disagree": 0}, "on_each_pair's_order": {"agree": 1, "disagree": 0}, "mean_difference": -4.0, "mean_absolute_difference_as_percent_of_the_mean_size": 17.4, "mean_absolute_difference_in_changes_between_members_as_percent_of_their_mean_size": 25.0}, "PBEsol against r²SCAN": {"on_each_member's_sign": {"agree": 2, "disagree": 0}, "on_each_pair's_order": {"agree": 1, "disagree": 0}, "mean_difference": -3.5, "mean_absolute_difference_as_percent_of_the_mean_size": 15.2, "mean_absolute_difference_in_changes_between_members_as_percent_of_their_mean_size": 37.5}}}]}